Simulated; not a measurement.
{"formula": "SbI2F6", "space_group": "P-1", "property": "Mössbauer parameters", "of": {"nucleus": "121Sb"}, "method": {"name": "r²SCAN+rVV10", "program": "our DFT code", "known_error": "In our tests its isomer shifts missed 16 measured ones by 0.5 mm/s on average, and its quadrupole couplings missed 83 measured ones of various elements, three of them Sb's, by 10% in the median."}, "notes": ["The parameters are for atoms at rest. Velocities are for the γ ray of 37.13 keV. The coupling is eQVzz, for the ground level's tabulated quadrupole moment Q of −543 mb (Stone, IAEA, INDC(NDS)-0833, 2021).", "The isomer shift is against InSb, from the density at the nucleus by a straight line that is fitted to the measured shifts of 16 sites. In our tests that line put InSb itself at +0.47 mm/s, and not at zero. How well it ranks similar crystals hasn't been tested.", "Spin–orbit coupling is left out, which can move the gradients at and beside Sb and I. In our tests it moved some heavy elements' by next to nothing, and Bi's in Bi₂Se₃ by over half."], "caution": "The crystal's structure or ground state is in some doubt; see the notes after the results.", "structure": {"cell": {"a": 5.728, "b": 7.855, "c": 8.159, "alpha": 76.94, "beta": 78.95, "gamma": 80.41}, "sites": [["Sb", "2i", 0.0614, 0.2004, 0.1789], ["I", "2i", 0.3829, 0.6115, 0.2683], ["I", "2i", 0.3813, 0.2532, 0.5616], ["F", "2i", 0.0599, 0.6699, 0.0186], ["F", "2i", 0.0798, 0.6223, 0.6945], ["F", "2i", 0.189, 0.0758, 0.3797], ["F", "2i", 0.2168, 0.9129, 0.7455], ["F", "2i", 0.2207, 0.02, 0.0654], ["F", "2i", 0.3384, 0.3192, 0.1162]], "relaxed_in": "r²SCAN+rVV10", "starting_structure": "a calculated one from the Materials Project"}, "values": {"sites": {"Sb": {"isomer_shift_mm_per_s": 9.88, "quadrupole_coupling_mm_per_s": -1.02, "Vzz_1e21_V_per_m2": 2.33, "asymmetry": 0.68, "Vzz_axis": "towards a neighbouring F"}}}, "ground_state": {"method": "r²SCAN+rVV10", "program": "our DFT code", "energy_above_hull_meV_per_atom": 0, "magnetic_order": "none"}, "notes_on_the_results": {"notes": ["By Löwdin's projections, Sb's valence shell holds 0.88 s and 1.47 p electrons, of which the p orbital along the axis of Vzz holds 0.49 electrons, and the two across it 0.49 each on average. These counts move charge from anions to cations, so they compare only between sites with like neighbours, and to about 0.03 electron. In our tests an imbalance of under 0.2 electron followed the gradient poorly. In a few test crystals an s electron was worth about −19 mm/s of shift, and a p electron +1.", "The remaining notes are on the crystal's structure and ground state.", "An estimate puts this formula's other structure higher. It rests on a stored DFT result in VASP's r²SCAN+rVV10, shifted by a fit to the scale of our DFT code's r²SCAN+rVV10. Only the shift depends on a structure that a learned potential relaxed.", "In our tests on crystals of molecules, so narrow a gap in r²SCAN+rVV10 was typically 25 to 40% narrower than HSE06's, which may itself be too narrow."]}, "run_times": {"this_property": ["Our DFT code, r²SCAN+rVV10 single point with electric field gradients (18 atoms, 140 k-points): 16 s on 16 vCPUs (AMD EPYC).", "Our DFT code, r²SCAN+rVV10 single point (18 atoms, 140 k-points): 26 s on 16 vCPUs (AMD EPYC).", "Together these used 11 vCPU-minutes."]}}